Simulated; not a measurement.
{"material": "amorphous La₀.₉B₀.₁O₁.₅ on GaN", "family": "amorphous insulators on GaN and silicon carbide", "design": {"channel": "GaN", "host": "La", "guest": "B", "share": 0.1, "nitrogen": 0}, "what": "one periodic stack of amorphous La₀.₉B₀.₁O₁.₅ and GaN(0001), with two interfaces", "formula": "Ga120La36B4H18N120O69", "method": "Quenched from the melt with the learned potential PET-MAD, and partly relaxed in r²SCAN with the channel's inner planes held. The barriers use this stack's line-up, HSE06 edges for the channel, and dielectric-dependent PBE0 edges for the vibrating glass. The channel is two mirrored halves, whose backs are capped with hydrogen and face each other across a gap.", "check_against_measurements": {"summary": "Barriers for holes were compared with 18 photoemission values from three groups, mostly of simple oxides on GaN. A change of insulator within one group's values was 0.63 eV off, against 1.03 eV for predicting no change, but among the metal oxides alone it was hardly better than predicting no change. Barriers for electrons failed the same check (1.6 eV off, no better than no change), and oxynitrides, the interface's own dipole and the other properties are unchecked.", "properties": {"barrier for holes": {"bar": "missed, with an error in a change of 0.63 eV, where 0.5 was allowed and predicting no change gives 1.03", "least_change_taken_as_resolved": "0.65 eV"}}, "failed": {"barrier for electrons": "an error in a change of 1.63 eV, against a bar of 0.50 and 1.60 for predicting no change"}}, "known_limit": "Against 12 measured cases on GaN and SiC, ten of this method's conduction edges were within about 0.8 eV, as often high as low. MgO's was about 3 eV too low, and that of an oxide of Al and Ti 1.5 eV too high. So a change in the barrier for electrons between insulators was no better than predicting none.", "caveats": ["By our own rule, a cell is partly crystallised if its cations' strongest Bragg peak is over half a perfect crystal's. Glassy ones have 0.15 to 0.4 of it, and some lie between.", "The hybrid's gaps of these glasses can miss those of real films by about 2 eV either way. Silica's is 9.9 eV against a measured 8.9 (Afanas'ev and Stesmans, 2000), and MgO's barriers on GaN are 2.3 eV for holes and 0.1 for electrons, against a measured 1.2 and 2.8 (Supardan and colleagues, 2019)."], "against_photoemission": "This very pair wasn't compared. In the check's La₂O₃ on GaN, the barrier for holes is 0.97 eV below one group's measured value. This design may miss by another amount.", "quench_ps": 13.8, "partly_crystallised": false, "strongest_bragg_peak_of_the_cations": 0.245, "barriers_ev": {"electrons": 1.482, "holes": 0.506}, "r2scan_gap_at_one_k_point_ev": 2.323, "largest_force_left_ev_angstrom": 0.334, "structure_from_learned_potential": {"lattice_angstrom": [[9.567, 5.524, 0.0], [-9.567, 5.524, 0.0], [0.0, 0.0, 47.108]], "sites_fractional": [["Ga", 0.004, 0.5022, 0.5861], ["Ga", 0.1649, 0.8309, 0.5965], ["Ga", 0.9975, 0.9969, 0.5974], ["Ga", 0.1666, 0.3344, 0.5983], ["Ga", 0.3336, 0.6649, 0.5949], ["Ga", 0.3327, 0.168, 0.5962], ["Ga", 0.5041, 0.497, 0.5933], ["Ga", 0.6665, 0.829, 0.5925], ["Ga", 0.5002, 0.9983, 0.596], ["Ga", 0.6731, 0.3325, 0.5989], ["Ga", 0.8376, 0.669, 0.5936], ["Ga", 0.829, 0.16, 0.5958], ["N", 0.1701, 0.6688, 0.5803], ["N", 0.3316, 0.9987, 0.583], ["N", 0.1639, 0.1672, 0.5832], ["N", 0.3346, 0.4964, 0.5826], ["N", 0.5, 0.8316, 0.5817], ["N", 0.5063, 0.3311, 0.5827], ["N", 0.6689, 0.6634, 0.5796], ["N", 0.8333, 0.9975, 0.5817], ["N", 0.6665, 0.1661, 0.5823], ["N", 0.8343, 0.4997, 0.5823], ["N", 0.0018, 0.8343, 0.5817], ["N", 0.9991, 0.3311, 0.5824], ["Ga", 0.1694, 0.6697, 0.5389], ["Ga", 0.3333, 0.0002, 0.5411], ["Ga", 0.1662, 0.1665, 0.5414], ["Ga", 0.333, 0.4989, 0.5407], ["Ga", 0.5001, 0.8338, 0.5402], ["Ga", 0.5009, 0.3322, 0.5408], ["Ga", 0.6666, 0.6663, 0.539], ["Ga", 0.8342, 0.9998, 0.5403], ["Ga", 0.6664, 0.1667, 0.5409], ["Ga", 0.8304, 0.4993, 0.5395], ["Ga", 0.0008, 0.8345, 0.5404], ["Ga", 0.0002, 0.3302, 0.5398], ["N", 0.0, 0.5, 0.5269], ["N", 0.1667, 0.8333, 0.5269], ["N", 0.0, 0.0, 0.5269], ["N", 0.1667, 0.3333, 0.5269], ["N", 0.3333, 0.6667, 0.5269], ["N", 0.3333, 0.1667, 0.5269], ["N", 0.5, 0.5, 0.5269], ["N", 0.6667, 0.8333, 0.5269], ["N", 0.5, 0.0, 0.5269], ["N", 0.6667, 0.3333, 0.5269], ["N", 0.8333, 0.6667, 0.5269], ["N", 0.8333, 0.1667, 0.5269], ["Ga", 0.0, 0.5, 0.4853], ["Ga", 0.1667, 0.8333, 0.4853], ["Ga", 0.0, 0.0, 0.4853], ["Ga", 0.1667, 0.3333, 0.4853], ["Ga", 0.3333, 0.6667, 0.4853], ["Ga", 0.3333, 0.1667, 0.4853], ["Ga", 0.5, 0.5, 0.4853], ["Ga", 0.6667, 0.8333, 0.4853], ["Ga", 0.5, 0.0, 0.4853], ["Ga", 0.6667, 0.3333, 0.4853], ["Ga", 0.8333, 0.6667, 0.4853], ["Ga", 0.8333, 0.1667, 0.4853], ["N", 0.1667, 0.6667, 0.4718], ["N", 0.3333, 1.0, 0.4718], ["N", 0.1667, 0.1667, 0.4718], ["N", 0.3333, 0.5, 0.4718], ["N", 0.5, 0.8333, 0.4718], ["N", 0.5, 0.3333, 0.4718], ["N", 0.6667, 0.6667, 0.4718], ["N", 0.8333, 1.0, 0.4718], ["N", 0.6667, 0.1667, 0.4718], ["N", 0.8333, 0.5, 0.4718], ["N", 0.0, 0.8333, 0.4718], ["N", 1.0, 0.3333, 0.4718], ["Ga", 0.1667, 0.6667, 0.4302], ["Ga", 0.3333, 1.0, 0.4302], ["Ga", 0.1667, 0.1667, 0.4302], ["Ga", 0.3333, 0.5, 0.4302], ["Ga", 0.5, 0.8333, 0.4302], ["Ga", 0.5, 0.3333, 0.4302], ["Ga", 0.6667, 0.6667, 0.4302], ["Ga", 0.8333, 1.0, 0.4302], ["Ga", 0.6667, 0.1667, 0.4302], ["Ga", 0.8333, 0.5, 0.4302], ["Ga", 0.0, 0.8333, 0.4302], ["Ga", 1.0, 0.3333, 0.4302], ["N", 0.0, 0.5, 0.4166], ["N", 0.1667, 0.8333, 0.4166], ["N", 0.0, 0.0, 0.4166], ["N", 0.1667, 0.3333, 0.4166], ["N", 0.3333, 0.6667, 0.4166], ["N", 0.3333, 0.1667, 0.4166], ["N", 0.5, 0.5, 0.4166], ["N", 0.6667, 0.8333, 0.4166], ["N", 0.5, 0.0, 0.4166], ["N", 0.6667, 0.3333, 0.4166], ["N", 0.8333, 0.6667, 0.4166], ["N", 0.8333, 0.1667, 0.4166], ["Ga", 0.0, 0.5, 0.3751], ["Ga", 0.1667, 0.8333, 0.3751], ["Ga", 0.0, 0.0, 0.3751], ["Ga", 0.1667, 0.3333, 0.3751], ["Ga", 0.3333, 0.6667, 0.3751], ["Ga", 0.3333, 0.1667, 0.3751], ["Ga", 0.5, 0.5, 0.3751], ["Ga", 0.6667, 0.8333, 0.3751], ["Ga", 0.5, 0.0, 0.3751], ["Ga", 0.6667, 0.3333, 0.3751], ["Ga", 0.8333, 0.6667, 0.3751], ["Ga", 0.8333, 0.1667, 0.3751], ["N", 0.1667, 0.6667, 0.3615], ["N", 0.3333, 1.0, 0.3615], ["N", 0.1667, 0.1667, 0.3615], ["N", 0.3333, 0.5, 0.3615], ["N", 0.5, 0.8333, 0.3615], ["N", 0.5, 0.3333, 0.3615], ["N", 0.6667, 0.6667, 0.3615], ["N", 0.8333, 1.0, 0.3615], ["N", 0.6667, 0.1667, 0.3615], ["N", 0.8333, 0.5, 0.3615], ["N", 0.0, 0.8333, 0.3615], ["N", 1.0, 0.3333, 0.3615], ["H", 0.3333, 1.0, 0.3398], ["H", 0.1667, 0.1667, 0.3398], ["H", 0.3333, 0.5, 0.3398], ["H", 0.5, 0.8333, 0.3398], ["H", 0.6667, 0.6667, 0.3398], ["H", 0.6667, 0.1667, 0.3398], ["H", 0.8333, 0.5, 0.3398], ["H", 0.0, 0.8333, 0.3398], ["H", 1.0, 0.3333, 0.3398], ["Ga", 0.0119, 0.502, 0.002], ["Ga", 0.1653, 0.8345, 0.9992], ["Ga", 0.9939, 0.9959, 0.002], ["Ga", 0.1711, 0.3256, 0.9992], ["Ga", 0.3391, 0.6629, 0.9989], ["Ga", 0.3406, 0.1663, 0.9994], ["Ga", 0.5019, 0.4962, 0.9974], ["Ga", 0.6693, 0.8379, 0.0015], ["Ga", 0.5014, 0.9989, 0.9988], ["Ga", 0.6743, 0.3355, 0.9978], ["Ga", 0.8336, 0.6652, 0.0097], ["Ga", 0.8428, 0.1737, 0.9999], ["N", 0.1765, 0.6731, 0.0134], ["N", 0.3346, 0.9979, 0.0132], ["N", 0.1677, 0.1577, 0.0134], ["N", 0.337, 0.4956, 0.0126], ["N", 0.5018, 0.8319, 0.0134], ["N", 0.507, 0.3349, 0.0127], ["N", 0.6659, 0.6666, 0.0133], ["N", 0.8334, 0.0028, 0.0147], ["N", 0.6704, 0.1681, 0.0123], ["N", 0.8396, 0.5002, 0.0141], ["N", 0.0003, 0.833, 0.015], ["N", 0.0093, 0.3348, 0.0146], ["Ga", 0.1691, 0.6684, 0.0549], ["Ga", 0.334, 0.0001, 0.0547], ["Ga", 0.1677, 0.1663, 0.055], ["Ga", 0.3335, 0.4994, 0.0544], ["Ga", 0.4993, 0.8333, 0.055], ["Ga", 0.501, 0.3337, 0.0544], ["Ga", 0.6634, 0.6662, 0.056], ["Ga", 0.8333, 0.001, 0.0558], ["Ga", 0.6668, 0.1666, 0.0543], ["Ga", 0.8336, 0.4968, 0.0563], ["Ga", 0.003, 0.8357, 0.0567], ["Ga", 0.0015, 0.3329, 0.0555], ["N", 0.0, 0.5, 0.0687], ["N", 0.1667, 0.8333, 0.0687], ["N", 0.0, 0.0, 0.0687], ["N", 0.1667, 0.3333, 0.0687], ["N", 0.3333, 0.6667, 0.0687], ["N", 0.3333, 0.1667, 0.0687], ["N", 0.5, 0.5, 0.0687], ["N", 0.6667, 0.8333, 0.0687], ["N", 0.5, 0.0, 0.0687], ["N", 0.6667, 0.3333, 0.0687], ["N", 0.8333, 0.6667, 0.0687], ["N", 0.8333, 0.1667, 0.0687], ["Ga", 0.0, 0.5, 0.1103], ["Ga", 0.1667, 0.8333, 0.1103], ["Ga", 0.0, 0.0, 0.1103], ["Ga", 0.1667, 0.3333, 0.1103], ["Ga", 0.3333, 0.6667, 0.1103], ["Ga", 0.3333, 0.1667, 0.1103], ["Ga", 0.5, 0.5, 0.1103], ["Ga", 0.6667, 0.8333, 0.1103], ["Ga", 0.5, 0.0, 0.1103], ["Ga", 0.6667, 0.3333, 0.1103], ["Ga", 0.8333, 0.6667, 0.1103], ["Ga", 0.8333, 0.1667, 0.1103], ["N", 0.1667, 0.6667, 0.1239], ["N", 0.3333, 1.0, 0.1239], ["N", 0.1667, 0.1667, 0.1239], ["N", 0.3333, 0.5, 0.1239], ["N", 0.5, 0.8333, 0.1239], ["N", 0.5, 0.3333, 0.1239], ["N", 0.6667, 0.6667, 0.1239], ["N", 0.8333, 1.0, 0.1239], ["N", 0.6667, 0.1667, 0.1239], ["N", 0.8333, 0.5, 0.1239], ["N", 0.0, 0.8333, 0.1239], ["N", 1.0, 0.3333, 0.1239], ["Ga", 0.1667, 0.6667, 0.1654], ["Ga", 0.3333, 1.0, 0.1654], ["Ga", 0.1667, 0.1667, 0.1654], ["Ga", 0.3333, 0.5, 0.1654], ["Ga", 0.5, 0.8333, 0.1654], ["Ga", 0.5, 0.3333, 0.1654], ["Ga", 0.6667, 0.6667, 0.1654], ["Ga", 0.8333, 1.0, 0.1654], ["Ga", 0.6667, 0.1667, 0.1654], ["Ga", 0.8333, 0.5, 0.1654], ["Ga", 0.0, 0.8333, 0.1654], ["Ga", 1.0, 0.3333, 0.1654], ["N", 0.0, 0.5, 0.179], ["N", 0.1667, 0.8333, 0.179], ["N", 0.0, 0.0, 0.179], ["N", 0.1667, 0.3333, 0.179], ["N", 0.3333, 0.6667, 0.179], ["N", 0.3333, 0.1667, 0.179], ["N", 0.5, 0.5, 0.179], ["N", 0.6667, 0.8333, 0.179], ["N", 0.5, 0.0, 0.179], ["N", 0.6667, 0.3333, 0.179], ["N", 0.8333, 0.6667, 0.179], ["N", 0.8333, 0.1667, 0.179], ["Ga", 0.0, 0.5, 0.2205], ["Ga", 0.1667, 0.8333, 0.2205], ["Ga", 0.0, 0.0, 0.2205], ["Ga", 0.1667, 0.3333, 0.2205], ["Ga", 0.3333, 0.6667, 0.2205], ["Ga", 0.3333, 0.1667, 0.2205], ["Ga", 0.5, 0.5, 0.2205], ["Ga", 0.6667, 0.8333, 0.2205], ["Ga", 0.5, 0.0, 0.2205], ["Ga", 0.6667, 0.3333, 0.2205], ["Ga", 0.8333, 0.6667, 0.2205], ["Ga", 0.8333, 0.1667, 0.2205], ["N", 0.1667, 0.6667, 0.2341], ["N", 0.3333, 1.0, 0.2341], ["N", 0.1667, 0.1667, 0.2341], ["N", 0.3333, 0.5, 0.2341], ["N", 0.5, 0.8333, 0.2341], ["N", 0.5, 0.3333, 0.2341], ["N", 0.6667, 0.6667, 0.2341], ["N", 0.8333, 1.0, 0.2341], ["N", 0.6667, 0.1667, 0.2341], ["N", 0.8333, 0.5, 0.2341], ["N", 0.0, 0.8333, 0.2341], ["N", 1.0, 0.3333, 0.2341], ["H", 0.3333, 1.0, 0.2558], ["H", 0.1667, 0.1667, 0.2558], ["H", 0.3333, 0.5, 0.2558], ["H", 0.5, 0.8333, 0.2558], ["H", 0.6667, 0.6667, 0.2558], ["H", 0.6667, 0.1667, 0.2558], ["H", 0.8333, 0.5, 0.2558], ["H", 0.0, 0.8333, 0.2558], ["H", 1.0, 0.3333, 0.2558], ["O", 0.834, 0.1561, 0.6344], ["La", 0.163, 0.634, 0.8642], ["O", 0.1356, 0.7908, 0.6342], ["La", 0.9375, 0.371, 0.6574], ["O", 0.9566, 0.9699, 0.7735], ["La", 0.3287, 0.8227, 0.6651], ["O", 0.5106, 0.4296, 0.8403], ["O", 0.5335, 0.791, 0.6783], ["O", 0.3591, 0.1713, 0.9604], ["O", 0.7929, 0.513, 0.8953], ["O", 0.5589, 0.8486, 0.8109], ["O", 0.8835, 0.2228, 0.6939], ["La", 0.2903, 0.7976, 0.9363], ["O", 0.8378, 0.4315, 0.8201], ["O", 0.31, 0.6548, 0.6329], ["O", 0.3359, 0.8559, 0.847], ["La", 0.848, 0.7505, 0.8789], ["La", 0.6327, 0.1546, 0.7409], ["O", 0.8888, 0.9031, 0.8365], ["O", 0.4995, 0.9931, 0.6348], ["O", 0.7437, 0.6667, 0.7833], ["La", 0.156, 0.1657, 0.6644], ["O", 0.0324, 0.518, 0.9638], ["O", 0.0438, 0.959, 0.8918], ["O", 0.1722, 0.2886, 0.9613], ["La", 0.3262, 0.8053, 0.7961], ["O", 0.1309, 0.8338, 0.9604], ["O", 0.5121, 0.1957, 0.775], ["La", 0.6988, 0.0638, 0.9316], ["O", 0.0424, 0.7909, 0.7247], ["O", 0.11, 0.3991, 0.7495], ["O", 0.8037, 0.6661, 0.6338], ["O", 0.5557, 0.5363, 0.633], ["La", 0.9751, 0.163, 0.7372], ["La", 0.9985, 0.8053, 0.6691], ["La", 0.4997, 0.17, 0.6624], ["O", 0.6944, 0.8459, 0.9611], ["O", 0.1908, 0.1822, 0.838], ["La", 0.4896, 0.8002, 0.7268], ["O", 0.399, 0.6478, 0.7648], ["B", 0.8163, 0.8469, 0.9522], ["La", 0.7536, 0.9793, 0.6682], ["O", 0.0864, 0.6392, 0.7823], ["O", 0.7276, 0.9119, 0.897], ["O", 0.0384, 0.3786, 0.8533], ["O", 0.7084, 0.3707, 0.9592], ["La", 0.9432, 0.1006, 0.8723], ["O", 0.8576, 0.2047, 0.7756], ["La", 0.0281, 0.4179, 0.8002], ["La", 0.2856, 0.1793, 0.7918], ["La", 0.3883, 0.5526, 0.6645], ["O", 0.4972, 0.9807, 0.9602], ["O", 0.3942, 0.9183, 0.7529], ["La", 0.3408, 0.4386, 0.7382], ["O", 0.6166, 0.6605, 0.8576], ["O", 0.6732, 0.7865, 0.6314], ["O", 0.5024, 0.4708, 0.8905], ["B", 0.5519, 0.5183, 0.8632], ["O", 0.0335, 0.7525, 0.8514], ["O", 0.4841, 0.0021, 0.6998], ["O", 0.3052, 0.3571, 0.6913], ["O", 0.1543, 0.35, 0.6374], ["La", 0.9724, 0.7874, 0.8043], ["O", 0.8732, 0.1925, 0.9617], ["O", 0.3616, 0.6461, 0.8903], ["O", 0.9435, 0.9482, 0.9627], ["O", 0.2307, 0.9951, 0.6805], ["La", 0.8249, 0.808, 0.7389], ["O", 0.7077, 0.3369, 0.6379], ["La", 0.2638, 0.0001, 0.7285], ["O", 0.5238, 0.5032, 0.9583], ["O", 0.9889, 0.9817, 0.6361], ["La", 0.5497, 0.862, 0.862], ["La", 0.9052, 0.5914, 0.9389], ["O", 0.4412, 0.4098, 0.7793], ["La", 0.0657, 0.3723, 0.9332], ["O", 0.7898, 0.4336, 0.744], ["B", 0.6785, 0.6649, 0.6335], ["La", 0.5221, 0.6577, 0.9266], ["La", 0.2132, 0.9871, 0.8574], ["La", 0.7912, 0.0019, 0.8022], ["O", 0.7242, 0.9602, 0.74], ["O", 0.1544, 0.2552, 0.9011], ["O", 0.359, 0.6585, 0.9594], ["La", 0.7063, 0.4857, 0.7036], ["O", 0.9301, 0.5508, 0.6853], ["O", 0.9264, 0.959, 0.6957], ["O", 0.0927, 0.6233, 0.91], ["O", 0.2603, 0.6348, 0.7012], ["La", 0.7969, 0.3273, 0.8664], ["B", 0.4664, 0.0693, 0.9001], ["La", 0.0579, 0.5772, 0.7311], ["O", 0.3395, 0.1968, 0.6345], ["O", 0.609, 0.6196, 0.7182], ["La", 0.2681, 0.3913, 0.8621], ["O", 0.8024, 0.7474, 0.9334], ["O", 0.8773, 0.2347, 0.9025], ["La", 0.1546, 0.0851, 0.935], ["O", 0.3478, 0.0796, 0.9023], ["O", 0.2121, 0.9501, 0.804], ["O", 0.2809, 0.5616, 0.8242], ["O", 0.5954, 0.1879, 0.8987], ["La", 0.5064, 0.614, 0.8046], ["O", 0.5508, 0.2677, 0.708], ["La", 0.5289, 0.3285, 0.9295], ["O", 0.4623, 0.9438, 0.9011], ["O", 0.7566, 0.094, 0.8459], ["O", 0.2117, 0.1797, 0.7448], ["La", 0.6744, 0.4228, 0.7881]]}, "structure_after_r2scan": {"lattice_angstrom": [[9.567, 5.524, 0.0], [-9.567, 5.524, 0.0], [0.0, 0.0, 47.108]], "sites_fractional": [["Ga", 0.0031, 0.5041, 0.5871], ["Ga", 0.1614, 0.8315, 0.5964], ["Ga", 0.9969, 0.9969, 0.5964], ["Ga", 0.1646, 0.3353, 0.598], ["Ga", 0.3317, 0.6657, 0.5957], ["Ga", 0.3294, 0.1688, 0.5969], ["Ga", 0.5007, 0.4989, 0.5943], ["Ga", 0.6661, 0.8334, 0.5936], ["Ga", 0.4985, 0.9993, 0.5964], ["Ga", 0.6708, 0.3324, 0.5991], ["Ga", 0.833, 0.6691, 0.5945], ["Ga", 0.829, 0.1618, 0.5972], ["N", 0.169, 0.6701, 0.5804], ["N", 0.3296, 0.0, 0.5831], ["N", 0.1629, 0.1685, 0.5827], ["N", 0.3327, 0.4981, 0.5825], ["N", 0.4984, 0.8325, 0.582], ["N", 0.5042, 0.3332, 0.5832], ["N", 0.666, 0.6655, 0.5802], ["N", 0.8324, 0.0001, 0.5818], ["N", 0.6661, 0.1668, 0.5826], ["N", 0.8326, 0.5011, 0.5826], ["N", 0.9977, 0.8319, 0.5813], ["N", 0.997, 0.3324, 0.5824], ["Ga", 0.1693, 0.6697, 0.5393], ["Ga", 0.3329, 0.0004, 0.5414], ["Ga", 0.1663, 0.1669, 0.5414], ["Ga", 0.3329, 0.4993, 0.5409], ["Ga", 0.4999, 0.8338, 0.5407], ["Ga", 0.5006, 0.3327, 0.5414], ["Ga", 0.6664, 0.6666, 0.5397], ["Ga", 0.8338, 0.0003, 0.5407], ["Ga", 0.6665, 0.1667, 0.5414], ["Ga", 0.8304, 0.4997, 0.54], ["Ga", 0.0001, 0.8337, 0.5405], ["Ga", 0.9997, 0.3304, 0.5402], ["N", 0.0, 0.5, 0.5269], ["N", 0.1667, 0.8333, 0.5269], ["N", 0.0, 0.0, 0.5269], ["N", 0.1667, 0.3333, 0.5269], ["N", 0.3333, 0.6667, 0.5269], ["N", 0.3333, 0.1667, 0.5269], ["N", 0.5, 0.5, 0.5269], ["N", 0.6667, 0.8333, 0.5269], ["N", 0.5, 0.0, 0.5269], ["N", 0.6667, 0.3333, 0.5269], ["N", 0.8333, 0.6667, 0.5269], ["N", 0.8333, 0.1667, 0.5269], ["Ga", 0.0, 0.5, 0.4853], ["Ga", 0.1667, 0.8333, 0.4853], ["Ga", 0.0, 0.0, 0.4853], ["Ga", 0.1667, 0.3333, 0.4853], ["Ga", 0.3333, 0.6667, 0.4853], ["Ga", 0.3333, 0.1667, 0.4853], ["Ga", 0.5, 0.5, 0.4853], ["Ga", 0.6667, 0.8333, 0.4853], ["Ga", 0.5, 0.0, 0.4853], ["Ga", 0.6667, 0.3333, 0.4853], ["Ga", 0.8333, 0.6667, 0.4853], ["Ga", 0.8333, 0.1667, 0.4853], ["N", 0.1667, 0.6667, 0.4718], ["N", 0.3333, 1.0, 0.4718], ["N", 0.1667, 0.1667, 0.4718], ["N", 0.3333, 0.5, 0.4718], ["N", 0.5, 0.8333, 0.4718], ["N", 0.5, 0.3333, 0.4718], ["N", 0.6667, 0.6667, 0.4718], ["N", 0.8333, 1.0, 0.4718], ["N", 0.6667, 0.1667, 0.4718], ["N", 0.8333, 0.5, 0.4718], ["N", 0.0, 0.8333, 0.4718], ["N", 1.0, 0.3333, 0.4718], ["Ga", 0.1667, 0.6667, 0.4302], ["Ga", 0.3333, 1.0, 0.4302], ["Ga", 0.1667, 0.1667, 0.4302], ["Ga", 0.3333, 0.5, 0.4302], ["Ga", 0.5, 0.8333, 0.4302], ["Ga", 0.5, 0.3333, 0.4302], ["Ga", 0.6667, 0.6667, 0.4302], ["Ga", 0.8333, 1.0, 0.4302], ["Ga", 0.6667, 0.1667, 0.4302], ["Ga", 0.8333, 0.5, 0.4302], ["Ga", 0.0, 0.8333, 0.4302], ["Ga", 1.0, 0.3333, 0.4302], ["N", 0.0, 0.5, 0.4166], ["N", 0.1667, 0.8333, 0.4166], ["N", 0.0, 0.0, 0.4166], ["N", 0.1667, 0.3333, 0.4166], ["N", 0.3333, 0.6667, 0.4166], ["N", 0.3333, 0.1667, 0.4166], ["N", 0.5, 0.5, 0.4166], ["N", 0.6667, 0.8333, 0.4166], ["N", 0.5, 0.0, 0.4166], ["N", 0.6667, 0.3333, 0.4166], ["N", 0.8333, 0.6667, 0.4166], ["N", 0.8333, 0.1667, 0.4166], ["Ga", 0.0, 0.5, 0.3751], ["Ga", 0.1667, 0.8333, 0.3751], ["Ga", 0.0, 0.0, 0.3751], ["Ga", 0.1667, 0.3333, 0.3751], ["Ga", 0.3333, 0.6667, 0.3751], ["Ga", 0.3333, 0.1667, 0.3751], ["Ga", 0.5, 0.5, 0.3751], ["Ga", 0.6667, 0.8333, 0.3751], ["Ga", 0.5, 0.0, 0.3751], ["Ga", 0.6667, 0.3333, 0.3751], ["Ga", 0.8333, 0.6667, 0.3751], ["Ga", 0.8333, 0.1667, 0.3751], ["N", 0.1667, 0.6667, 0.3615], ["N", 0.3333, 1.0, 0.3615], ["N", 0.1667, 0.1667, 0.3615], ["N", 0.3333, 0.5, 0.3615], ["N", 0.5, 0.8333, 0.3615], ["N", 0.5, 0.3333, 0.3615], ["N", 0.6667, 0.6667, 0.3615], ["N", 0.8333, 1.0, 0.3615], ["N", 0.6667, 0.1667, 0.3615], ["N", 0.8333, 0.5, 0.3615], ["N", 0.0, 0.8333, 0.3615], ["N", 1.0, 0.3333, 0.3615], ["H", 0.3333, 1.0, 0.3398], ["H", 0.1667, 0.1667, 0.3398], ["H", 0.3333, 0.5, 0.3398], ["H", 0.5, 0.8333, 0.3398], ["H", 0.6667, 0.6667, 0.3398], ["H", 0.6667, 0.1667, 0.3398], ["H", 0.8333, 0.5, 0.3398], ["H", 0.0, 0.8333, 0.3398], ["H", 1.0, 0.3333, 0.3398], ["Ga", 0.009, 0.5039, 0.0014], ["Ga", 0.1627, 0.8355, 0.9989], ["Ga", 0.9916, 0.9967, 0.0017], ["Ga", 0.1683, 0.3271, 0.9988], ["Ga", 0.3361, 0.6634, 0.9986], ["Ga", 0.3377, 0.1674, 0.9982], ["Ga", 0.5001, 0.4989, 0.997], ["Ga", 0.6673, 0.8397, 0.0014], ["Ga", 0.4954, 0.9962, 0.9989], ["Ga", 0.6692, 0.3343, 0.9973], ["Ga", 0.8317, 0.6664, 0.0097], ["Ga", 0.8391, 0.1733, 0.9995], ["N", 0.1741, 0.6739, 0.0135], ["N", 0.3313, 0.9996, 0.0132], ["N", 0.1654, 0.159, 0.0131], ["N", 0.3345, 0.4963, 0.0127], ["N", 0.4992, 0.8313, 0.0137], ["N", 0.5039, 0.336, 0.0125], ["N", 0.6644, 0.6683, 0.0135], ["N", 0.8319, 0.0043, 0.0149], ["N", 0.6661, 0.167, 0.0122], ["N", 0.8358, 0.5, 0.0138], ["N", 0.9984, 0.8343, 0.0152], ["N", 0.0061, 0.3361, 0.0142], ["Ga", 0.169, 0.6686, 0.0546], ["Ga", 0.3334, 0.0005, 0.0543], ["Ga", 0.1676, 0.1664, 0.0545], ["Ga", 0.3331, 0.4994, 0.0541], ["Ga", 0.4988, 0.8331, 0.0548], ["Ga", 0.5004, 0.3336, 0.0539], ["Ga", 0.6629, 0.6663, 0.0558], ["Ga", 0.8332, 0.0013, 0.0556], ["Ga", 0.6662, 0.1664, 0.054], ["Ga", 0.8332, 0.4967, 0.0559], ["Ga", 0.0028, 0.8359, 0.0565], ["Ga", 0.0013, 0.3331, 0.055], ["N", 0.0, 0.5, 0.0687], ["N", 0.1667, 0.8333, 0.0687], ["N", 0.0, 0.0, 0.0687], ["N", 0.1667, 0.3333, 0.0687], ["N", 0.3333, 0.6667, 0.0687], ["N", 0.3333, 0.1667, 0.0687], ["N", 0.5, 0.5, 0.0687], ["N", 0.6667, 0.8333, 0.0687], ["N", 0.5, 0.0, 0.0687], ["N", 0.6667, 0.3333, 0.0687], ["N", 0.8333, 0.6667, 0.0687], ["N", 0.8333, 0.1667, 0.0687], ["Ga", 0.0, 0.5, 0.1103], ["Ga", 0.1667, 0.8333, 0.1103], ["Ga", 0.0, 0.0, 0.1103], ["Ga", 0.1667, 0.3333, 0.1103], ["Ga", 0.3333, 0.6667, 0.1103], ["Ga", 0.3333, 0.1667, 0.1103], ["Ga", 0.5, 0.5, 0.1103], ["Ga", 0.6667, 0.8333, 0.1103], ["Ga", 0.5, 0.0, 0.1103], ["Ga", 0.6667, 0.3333, 0.1103], ["Ga", 0.8333, 0.6667, 0.1103], ["Ga", 0.8333, 0.1667, 0.1103], ["N", 0.1667, 0.6667, 0.1239], ["N", 0.3333, 1.0, 0.1239], ["N", 0.1667, 0.1667, 0.1239], ["N", 0.3333, 0.5, 0.1239], ["N", 0.5, 0.8333, 0.1239], ["N", 0.5, 0.3333, 0.1239], ["N", 0.6667, 0.6667, 0.1239], ["N", 0.8333, 1.0, 0.1239], ["N", 0.6667, 0.1667, 0.1239], ["N", 0.8333, 0.5, 0.1239], ["N", 0.0, 0.8333, 0.1239], ["N", 1.0, 0.3333, 0.1239], ["Ga", 0.1667, 0.6667, 0.1654], ["Ga", 0.3333, 1.0, 0.1654], ["Ga", 0.1667, 0.1667, 0.1654], ["Ga", 0.3333, 0.5, 0.1654], ["Ga", 0.5, 0.8333, 0.1654], ["Ga", 0.5, 0.3333, 0.1654], ["Ga", 0.6667, 0.6667, 0.1654], ["Ga", 0.8333, 1.0, 0.1654], ["Ga", 0.6667, 0.1667, 0.1654], ["Ga", 0.8333, 0.5, 0.1654], ["Ga", 0.0, 0.8333, 0.1654], ["Ga", 1.0, 0.3333, 0.1654], ["N", 0.0, 0.5, 0.179], ["N", 0.1667, 0.8333, 0.179], ["N", 0.0, 0.0, 0.179], ["N", 0.1667, 0.3333, 0.179], ["N", 0.3333, 0.6667, 0.179], ["N", 0.3333, 0.1667, 0.179], ["N", 0.5, 0.5, 0.179], ["N", 0.6667, 0.8333, 0.179], ["N", 0.5, 0.0, 0.179], ["N", 0.6667, 0.3333, 0.179], ["N", 0.8333, 0.6667, 0.179], ["N", 0.8333, 0.1667, 0.179], ["Ga", 0.0, 0.5, 0.2205], ["Ga", 0.1667, 0.8333, 0.2205], ["Ga", 0.0, 0.0, 0.2205], ["Ga", 0.1667, 0.3333, 0.2205], ["Ga", 0.3333, 0.6667, 0.2205], ["Ga", 0.3333, 0.1667, 0.2205], ["Ga", 0.5, 0.5, 0.2205], ["Ga", 0.6667, 0.8333, 0.2205], ["Ga", 0.5, 0.0, 0.2205], ["Ga", 0.6667, 0.3333, 0.2205], ["Ga", 0.8333, 0.6667, 0.2205], ["Ga", 0.8333, 0.1667, 0.2205], ["N", 0.1667, 0.6667, 0.2341], ["N", 0.3333, 1.0, 0.2341], ["N", 0.1667, 0.1667, 0.2341], ["N", 0.3333, 0.5, 0.2341], ["N", 0.5, 0.8333, 0.2341], ["N", 0.5, 0.3333, 0.2341], ["N", 0.6667, 0.6667, 0.2341], ["N", 0.8333, 1.0, 0.2341], ["N", 0.6667, 0.1667, 0.2341], ["N", 0.8333, 0.5, 0.2341], ["N", 0.0, 0.8333, 0.2341], ["N", 1.0, 0.3333, 0.2341], ["H", 0.3333, 1.0, 0.2558], ["H", 0.1667, 0.1667, 0.2558], ["H", 0.3333, 0.5, 0.2558], ["H", 0.5, 0.8333, 0.2558], ["H", 0.6667, 0.6667, 0.2558], ["H", 0.6667, 0.1667, 0.2558], ["H", 0.8333, 0.5, 0.2558], ["H", 0.0, 0.8333, 0.2558], ["H", 1.0, 0.3333, 0.2558], ["O", 0.8353, 0.1576, 0.6359], ["La", 0.1424, 0.6392, 0.8629], ["O", 0.1264, 0.7889, 0.6339], ["La", 0.9324, 0.3764, 0.6592], ["O", 0.9337, 0.9705, 0.7684], ["La", 0.314, 0.8226, 0.6643], ["O", 0.4845, 0.4413, 0.8418], ["O", 0.5084, 0.7774, 0.6786], ["O", 0.3534, 0.1771, 0.9595], ["O", 0.758, 0.5118, 0.8975], ["O", 0.5396, 0.8588, 0.8109], ["O", 0.8514, 0.2388, 0.6974], ["La", 0.2714, 0.7857, 0.935], ["O", 0.8237, 0.4363, 0.8203], ["O", 0.2998, 0.6538, 0.6334], ["O", 0.3095, 0.8625, 0.8451], ["La", 0.83, 0.7487, 0.8782], ["La", 0.642, 0.175, 0.736], ["O", 0.8717, 0.9161, 0.8356], ["O", 0.4963, 0.9929, 0.635], ["O", 0.7259, 0.6803, 0.7827], ["La", 0.1336, 0.1583, 0.6641], ["O", 0.0252, 0.5242, 0.9634], ["O", 0.0225, 0.9581, 0.8918], ["O", 0.162, 0.291, 0.961], ["La", 0.3061, 0.8115, 0.7946], ["O", 0.1229, 0.8327, 0.9607], ["O", 0.5233, 0.2047, 0.7764], ["La", 0.6759, 0.0791, 0.9318], ["O", 0.9701, 0.7674, 0.7234], ["O", 0.101, 0.4148, 0.751], ["O", 0.7881, 0.6632, 0.6342], ["O", 0.5406, 0.548, 0.6338], ["La", 0.9738, 0.1787, 0.7368], ["La", 0.9832, 0.8061, 0.6684], ["La", 0.493, 0.1737, 0.663], ["O", 0.6905, 0.8532, 0.9617], ["O", 0.1833, 0.1867, 0.8371], ["La", 0.4535, 0.8035, 0.7258], ["O", 0.3945, 0.6611, 0.7648], ["B", 0.8109, 0.8548, 0.9518], ["La", 0.7137, 0.9898, 0.6721], ["O", 0.0636, 0.6437, 0.7823], ["O", 0.6959, 0.9209, 0.8991], ["O", 0.0195, 0.3774, 0.853], ["O", 0.6964, 0.3646, 0.9588], ["La", 0.9142, 0.1, 0.8735], ["O", 0.8501, 0.211, 0.7749], ["La", 0.0163, 0.4246, 0.8], ["La", 0.315, 0.2, 0.7943], ["La", 0.3618, 0.5406, 0.6671], ["O", 0.4784, 0.9691, 0.9608], ["O", 0.3188, 0.8889, 0.7457], ["La", 0.3327, 0.4436, 0.7398], ["O", 0.5947, 0.6721, 0.8601], ["O", 0.6754, 0.8003, 0.6325], ["O", 0.4723, 0.4788, 0.8917], ["B", 0.5255, 0.5291, 0.8648], ["O", 0.0079, 0.7529, 0.85], ["O", 0.5321, 0.0267, 0.6947], ["O", 0.2258, 0.3427, 0.6955], ["O", 0.1518, 0.3506, 0.6366], ["La", 0.9542, 0.8022, 0.8022], ["O", 0.8612, 0.1904, 0.9614], ["O", 0.3413, 0.6673, 0.893], ["O", 0.94, 0.9498, 0.9629], ["O", 0.2134, 0.9843, 0.6845], ["La", 0.7791, 0.8079, 0.7371], ["O", 0.7019, 0.337, 0.6378], ["La", 0.1794, 0.9807, 0.7338], ["O", 0.5251, 0.516, 0.9584], ["O", 0.9944, 0.9758, 0.6343], ["La", 0.5237, 0.8731, 0.8621], ["La", 0.8875, 0.5925, 0.9391], ["O", 0.4522, 0.4272, 0.7794], ["La", 0.0513, 0.373, 0.9329], ["O", 0.7865, 0.4379, 0.7408], ["B", 0.6678, 0.6729, 0.6342], ["La", 0.5177, 0.6736, 0.9258], ["La", 0.1868, 0.9901, 0.8566], ["La", 0.771, 0.0112, 0.802], ["O", 0.6944, 0.9675, 0.7366], ["O", 0.1284, 0.2521, 0.9009], ["O", 0.349, 0.6561, 0.9595], ["La", 0.7043, 0.5006, 0.7014], ["O", 0.9285, 0.5619, 0.6824], ["O", 0.9228, 0.9836, 0.6959], ["O", 0.0629, 0.6248, 0.9085], ["O", 0.2363, 0.6341, 0.6988], ["La", 0.7799, 0.3328, 0.8658], ["B", 0.4425, 0.0837, 0.8984], ["La", 0.0453, 0.5835, 0.7309], ["O", 0.3299, 0.1955, 0.6351], ["O", 0.5688, 0.5982, 0.7147], ["La", 0.243, 0.3869, 0.8611], ["O", 0.7951, 0.7579, 0.9322], ["O", 0.8585, 0.246, 0.903], ["La", 0.1466, 0.0923, 0.9336], ["O", 0.3327, 0.1093, 0.8988], ["O", 0.1933, 0.9558, 0.7982], ["O", 0.2648, 0.5705, 0.8246], ["O", 0.5771, 0.1945, 0.8976], ["La", 0.4973, 0.6249, 0.8056], ["O", 0.5406, 0.2825, 0.7061], ["La", 0.5223, 0.3443, 0.9277], ["O", 0.4254, 0.9534, 0.9005], ["O", 0.7335, 0.1008, 0.8463], ["O", 0.2061, 0.1969, 0.7515], ["La", 0.6811, 0.4374, 0.7849]]}, "definitions": "The barrier for holes is the channel's valence edge less the insulator's, and that for electrons is the insulator's conduction edge less the channel's. By our own rule, the glass's valence edge passes over one filled level for every 20 anions, which in oxides usually puts it 0.2 to 0.7 eV under the highest, and with nitrogen can put it further. Its conduction edge passes over up to as many empty levels that are spread over fewer than ten atoms.", "run_times": ["r²SCAN and HSE06 on the channel's crystal (4 atoms): 11 s on 16 vCPUs (Intel Xeon).", "melt, quench and vibrations of the glass with PET-MAD, 6 runs (95 atoms): 831 to 1,087 s each on 4 vCPUs (Intel Xeon).", "r²SCAN relaxation of the glass in the DFT code, 6 runs (95 atoms): 222 to 723 s each on 16 vCPUs (AMD EPYC, Intel Xeon).", "levels of the glass in the DFT code, once with HSE06 and twice with dielectric-dependent PBE0, 6 runs (95 atoms): 248 to 465 s each on 16 vCPUs (AMD EPYC, Intel Xeon).", "melt and quench of the insulator on the channel with PET-MAD, 10 runs (277 atoms): 621 to 2,368 s each on 16 vCPUs (AMD EPYC, Intel Xeon).", "r²SCAN relaxation of the stack in the DFT code, 10 runs (367 atoms): 546 to 1,194 s each on 16 vCPUs (AMD EPYC, Intel Xeon)."]}